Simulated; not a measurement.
{"formula": "IrPTe", "space_group": "Pbca", "property": "band gap under pressure", "method": {"name": "r²SCAN, from cells of slightly less and more volume with the shape and atoms relaxed, at 0 K", "program": "dft", "known_error": "In our tests of r²SCAN on nine mostly stiff crystals without moments, the gap's dE/d ln V was on average 1.0 eV from the measured one and its dE/dP 7 meV per GPa, though a soft crystal's error per GPa can be many times that."}, "notes": ["The slopes leave out spin–orbit coupling, which can change them.", "The remaining notes are on the crystal's structure and ground state.", "A real form can lie above another if it is made at high pressure or temperature. DFT can also misrank two forms, as r²SCAN puts rutile above anatase, and hcp Co above bcc."], "caution": "The crystal's structure or ground state is in some doubt; see the notes after the results.", "values": {"gap_slope_with_pressure_meV_per_GPa": 10.6, "gap_slope_with_log_volume_eV": -1.68, "least_direct_gap_slope_with_log_volume_eV": -1.87, "hydrostatic_bulk_modulus_GPa": 158}, "structure": {"cell": {"a": 6.069, "b": 6.089, "c": 12.305}, "sites": [["Ir", "8c", 0.0209, 0.174, 0.1418], ["P", "8c", 0.123, 0.5455, 0.1898], ["Te", "8c", 0.1197, 0.2112, 0.9271]], "relaxed_in": "r²SCAN", "starting_structure": "a calculated one from the Materials Project"}, "ground_state": {"method": "r²SCAN", "program": "dft", "energy_above_hull_meV_per_atom": 36, "band_gap_eV": 1.05, "band_gap_with_spin_orbit_eV": 1.06, "magnetic_order": "none"}, "notes_on_the_results": {"notes": ["With 2% less and more volume (steps of 0.02 in ln V), and the shape and atoms relaxed, the pressure changes by +3.32 and −2.99 GPa, which is a bulk modulus of 158 GPa. Each 1% of volume changes a by 0.29%, b by 0.33% and c by 0.38%.", "The r²SCAN gap changes by +34 meV when squeezed and by −33 meV when stretched, so dE/d ln V is −1.68 eV and dE/dP is 10.6 meV per GPa.", "The least direct gap changes by +38 meV when squeezed and by −37 meV when stretched, so its dE/d ln V is −1.87 eV and its dE/dP is 11.8 meV per GPa.", "The remaining notes are on the crystal's structure and ground state.", "Another structure of this formula, one built by analogy with a form of IrAsTe, in space group P2_13, lies 28 meV per atom below the crystal.", "Without spin–orbit coupling, a narrow gap in r²SCAN of a compound of Sb, Te, Hg or Tl can be too wide as well as too narrow."]}, "run_times": {"this_property": ["r²SCAN relaxation in a fixed cell, 6 runs (24 atoms, 100 k-points): from 33 s (4 steps) to 77 s (5 steps) on 16 vCPUs (Intel Xeon), summing to 4.9 min.", "r²SCAN single point with band energies, 3 runs (24 atoms, bands at 31 k-points): from 17 s (18 k-points) to 23 s (24 k-points) on 16 vCPUs (Intel Xeon), summing to 59 s.", "Together these used 94 vCPU-minutes."]}}